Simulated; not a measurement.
{"formula": "Bi(HSeO3)(SeO3)", "space_group": "Cc", "property": "infrared spectrum", "method": {"name": "r²SCAN+rVV10, from the harmonic vibrations at Γ and the Born charges, with the response to a field in r²SCAN", "program": "dft", "known_error": "In our tests of r²SCAN on 200 measured infrared and Raman lines of 41 crystals, half of the frequencies were within 1.6% and nine in ten within 7%, soft ones worst, but no intensity was compared with a measurement."}, "notes": ["By symmetry, the optical modes are 28A′ + 29A″, seen in both Raman and infrared spectra.", "Only a few kinds of bond are examined in naming a mode's motion, so it may also stretch others.", "The lines are at their harmonic, transverse frequencies. Stability away from Γ wasn't calculated. Intensities are areas, averaged over directions and for a mole of the formula as it's written. A relative one has the largest as 100. Brackets give the direction of the field that is absorbed. Only the main shares of the kinetic energy are given.", "Harmonic stretches of bonds to H lie several per cent above the real ones.", "r²SCAN can greatly overstate the polar distortion of a salt of Pb or Bi, and the frequencies and the static permittivity may then be well off.", "The values leave out spin–orbit coupling.", "The remaining notes are on the crystal's structure and ground state.", "Without spin–orbit coupling, a wide gap in r²SCAN+rVV10 of an oxide of Bi is typically within about 10% of the measured edge of absorption.", "With spin–orbit coupling a gap in r²SCAN+rVV10 is usually too narrow, so it needn't be nearer the real one than the gap without."], "structure": {"cell": {"a": 5.585, "b": 6.73, "c": 15.044, "beta": 90.17}, "sites": [["Bi", "4a", 0, 0.2058, 0], ["H", "4a", -0.0855, -0.1336, 0.7089], ["Se", "4a", 0.4789, 0.1176, 0.1334], ["Se", "4a", 0.4879, 0.2472, 0.8471], ["O", "4a", 0.2166, 0.153, 0.4047], ["O", "4a", 0.2423, 0.2562, 0.6289], ["O", "4a", 0.2517, 0.3504, 0.9012], ["O", "4a", 0.2737, 0.2976, 0.1124], ["O", "4a", 0.4689, 0.0258, 0.0249], ["O", "4a", 0.5017, 0.4244, 0.7607]], "relaxed_in": "r²SCAN+rVV10", "starting_structure": "a calculated one from the Materials Project"}, "values": {"infrared_active_lines": 57, "strongest_line_cm-1": 3129, "its_intensity_km_per_mol": 3681, "total_intensity_km_per_mol": 10004, "highest_polar_longitudinal_frequency_cm-1": 3186, "lines": [{"frequency_cm-1": 22, "symmetry": "A′ (⊥ b)", "relative_intensity": 0, "raman_active": true, "kinetic_energy": "Bi 55%, Se 27%, O 18%"}, {"frequency_cm-1": 28, "symmetry": "A″ (∥ b)", "relative_intensity": 0, "raman_active": true, "kinetic_energy": "Bi 54%, Se 27%, O 18%"}, {"frequency_cm-1": 44, "symmetry": "A″ (∥ b)", "relative_intensity": 0, "raman_active": true, "kinetic_energy": "Bi 43%, Se 35%, O 22%"}, {"frequency_cm-1": 59, "symmetry": "A′ (⊥ b)", "relative_intensity": 0, "raman_active": true, "kinetic_energy": "Se 50%, O 45%"}, {"frequency_cm-1": 79, "symmetry": "A′ (⊥ b)", "relative_intensity": 1, "raman_active": true, "kinetic_energy": "O 60%, Se 28%"}, {"frequency_cm-1": 83, "symmetry": "A″ (∥ b)", "relative_intensity": 0, "raman_active": true, "kinetic_energy": "Se 47%, O 41%"}, {"frequency_cm-1": 91, "symmetry": "A″ (∥ b)", "relative_intensity": 0, "raman_active": true, "kinetic_energy": "O 59%, Bi 30%"}, {"frequency_cm-1": 93, "symmetry": "A′ (⊥ b)", "relative_intensity": 6, "raman_active": true, "kinetic_energy": "O 48%, Bi 35%, Se 17%"}, {"frequency_cm-1": 97, "symmetry": "A″ (∥ b)", "relative_intensity": 0, "raman_active": true, "kinetic_energy": "O 35%, Se 34%, Bi 31%"}, {"frequency_cm-1": 110, "symmetry": "A″ (∥ b)", "relative_intensity": 0, "raman_active": true, "kinetic_energy": "Se 46%, O 44%"}, {"frequency_cm-1": 118, "symmetry": "A′ (⊥ b)", "relative_intensity": 0, "raman_active": true, "kinetic_energy": "Se 51%, O 28%, Bi 21%"}, {"frequency_cm-1": 119, "symmetry": "A″ (∥ b)", "relative_intensity": 0, "raman_active": true, "kinetic_energy": "Se 55%, O 35%"}, {"frequency_cm-1": 122, "symmetry": "A′ (⊥ b)", "relative_intensity": 1, "raman_active": true, "kinetic_energy": "Se 40%, O 36%, Bi 24%"}, {"frequency_cm-1": 123, "symmetry": "A″ (∥ b)", "relative_intensity": 0, "raman_active": true, "kinetic_energy": "Se 48%, O 45%"}, {"frequency_cm-1": 138, "symmetry": "A′ (⊥ b)", "relative_intensity": 0, "raman_active": true, "kinetic_energy": "O 53%, Se 39%"}, {"frequency_cm-1": 148, "symmetry": "A′ (⊥ b)", "relative_intensity": 6, "raman_active": true, "kinetic_energy": "O 66%, Se 27%"}, {"frequency_cm-1": 163, "symmetry": "A″ (∥ b)", "relative_intensity": 0, "raman_active": true, "kinetic_energy": "O 73%, Se 19%", "motion": "turns SeO₃ groups"}, {"frequency_cm-1": 172, "symmetry": "A′ (⊥ b)", "relative_intensity": 0, "raman_active": true, "kinetic_energy": "Se 54%, Bi 27%, O 19%", "motion": "shifts SeO₃ groups"}, {"frequency_cm-1": 175, "symmetry": "A″ (∥ b)", "relative_intensity": 0, "raman_active": true, "kinetic_energy": "O 49%, Se 37%"}, {"frequency_cm-1": 186, "symmetry": "A″ (∥ b)", "relative_intensity": 0, "raman_active": true, "kinetic_energy": "O 66%, Se 18%, Bi 15%"}, {"frequency_cm-1": 191, "symmetry": "A′ (⊥ b)", "relative_intensity": 2, "raman_active": true, "kinetic_energy": "O 85%"}, {"frequency_cm-1": 212, "symmetry": "A″ (∥ b)", "relative_intensity": 2, "raman_active": true, "kinetic_energy": "O 68%"}, {"frequency_cm-1": 214, "symmetry": "A′ (⊥ b)", "relative_intensity": 0, "raman_active": true, "kinetic_energy": "O 79%"}, {"frequency_cm-1": 256, "symmetry": "A′ (⊥ b)", "relative_intensity": 0, "raman_active": true, "kinetic_energy": "O 90%", "motion": "turns SeO₃ groups"}, {"frequency_cm-1": 258, "symmetry": "A″ (∥ b)", "relative_intensity": 0, "raman_active": true, "kinetic_energy": "O 90%", "motion": "turns SeO₃ groups"}, {"frequency_cm-1": 320, "symmetry": "A′ (⊥ b)", "relative_intensity": 9, "raman_active": true, "kinetic_energy": "O 89%"}, {"frequency_cm-1": 333, "symmetry": "A″ (∥ b)", "relative_intensity": 0, "raman_active": true, "kinetic_energy": "O 90%"}, {"frequency_cm-1": 341, "symmetry": "A′ (⊥ b)", "relative_intensity": 1, "raman_active": true, "kinetic_energy": "O 92%", "motion": "bends HSeO₃ groups"}, {"frequency_cm-1": 351, "symmetry": "A″ (∥ b)", "relative_intensity": 0, "raman_active": true, "kinetic_energy": "O 91%", "motion": "bends HSeO₃ groups"}, {"frequency_cm-1": 351, "symmetry": "A′ (⊥ b)", "relative_intensity": 10, "raman_active": true, "kinetic_energy": "O 86%", "motion": "bends SeO₃ groups"}, {"frequency_cm-1": 370, "symmetry": "A″ (∥ b)", "relative_intensity": 1, "raman_active": true, "kinetic_energy": "O 89%"}, {"frequency_cm-1": 381, "symmetry": "A′ (⊥ b)", "relative_intensity": 1, "raman_active": true, "kinetic_energy": "O 86%"}, {"frequency_cm-1": 386, "symmetry": "A″ (∥ b)", "relative_intensity": 0, "raman_active": true, "kinetic_energy": "O 88%", "motion": "bends HSeO₃ groups"}, {"frequency_cm-1": 396, "symmetry": "A″ (∥ b)", "relative_intensity": 2, "raman_active": true, "kinetic_energy": "O 87%", "motion": "bends SeO₃ groups"}, {"frequency_cm-1": 400, "symmetry": "A′ (⊥ b)", "relative_intensity": 0, "raman_active": true, "kinetic_energy": "O 88%"}, {"frequency_cm-1": 444, "symmetry": "A′ (⊥ b)", "relative_intensity": 0, "raman_active": true, "kinetic_energy": "O 75%, Se 23%", "motion": "bends HSeO₃ groups"}, {"frequency_cm-1": 444, "symmetry": "A″ (∥ b)", "relative_intensity": 6, "raman_active": true, "kinetic_energy": "O 75%, Se 22%", "motion": "bends HSeO₃ groups"}, {"frequency_cm-1": 506, "symmetry": "A′ (⊥ b)", "relative_intensity": 5, "raman_active": true, "kinetic_energy": "O 84%", "motion": "bends SeO₃ groups"}, {"frequency_cm-1": 519, "symmetry": "A″ (∥ b)", "relative_intensity": 5, "raman_active": true, "kinetic_energy": "O 86%", "motion": "bends SeO₃ groups"}, {"frequency_cm-1": 642, "symmetry": "A′ (⊥ b)", "relative_intensity": 12, "raman_active": true, "kinetic_energy": "O 85%", "motion": "stretches Se–O antisymmetrically"}, {"frequency_cm-1": 671, "symmetry": "A″ (∥ b)", "relative_intensity": 16, "raman_active": true, "kinetic_energy": "O 85%", "motion": "stretches Se–O antisymmetrically"}, {"frequency_cm-1": 679, "symmetry": "A′ (⊥ b)", "relative_intensity": 2, "raman_active": true, "kinetic_energy": "O 82%, Se 17%", "motion": "stretches Se–O"}, {"frequency_cm-1": 686, "symmetry": "A″ (∥ b)", "relative_intensity": 0, "raman_active": true, "kinetic_energy": "O 81%, Se 17%", "motion": "stretches Se–O"}, {"frequency_cm-1": 698, "symmetry": "A′ (⊥ b)", "relative_intensity": 47, "raman_active": true, "kinetic_energy": "O 81%, Se 17%", "motion": "stretches Se–O antisymmetrically"}, {"frequency_cm-1": 701, "symmetry": "A″ (∥ b)", "relative_intensity": 0, "raman_active": true, "kinetic_energy": "O 83%, Se 17%", "motion": "stretches Se–O antisymmetrically"}, {"frequency_cm-1": 713, "symmetry": "A″ (∥ b)", "relative_intensity": 0, "raman_active": true, "kinetic_energy": "O 80%, Se 17%", "motion": "stretches Se–O antisymmetrically"}, {"frequency_cm-1": 715, "symmetry": "A′ (⊥ b)", "relative_intensity": 5, "raman_active": true, "kinetic_energy": "O 83%, Se 16%", "motion": "stretches Se–O antisymmetrically"}, {"frequency_cm-1": 781, "symmetry": "A′ (⊥ b)", "relative_intensity": 7, "raman_active": true, "kinetic_energy": "O 53%, H 42%"}, {"frequency_cm-1": 784, "symmetry": "A″ (∥ b)", "relative_intensity": 0, "raman_active": true, "kinetic_energy": "H 54%, O 43%"}, {"frequency_cm-1": 811, "symmetry": "A′ (⊥ b)", "relative_intensity": 6, "raman_active": true, "kinetic_energy": "O 48%, H 47%"}, {"frequency_cm-1": 821, "symmetry": "A″ (∥ b)", "relative_intensity": 2, "raman_active": true, "kinetic_energy": "O 54%, H 40%", "motion": "stretches Se–O symmetrically"}, {"frequency_cm-1": 841, "symmetry": "A′ (⊥ b)", "relative_intensity": 5, "raman_active": true, "kinetic_energy": "O 85%", "motion": "stretches Se–O symmetrically"}, {"frequency_cm-1": 855, "symmetry": "A″ (∥ b)", "relative_intensity": 0, "raman_active": true, "kinetic_energy": "O 89%", "motion": "stretches Se–O symmetrically"}, {"frequency_cm-1": 1254, "symmetry": "A′ (⊥ b)", "relative_intensity": 1, "raman_active": true, "kinetic_energy": "H 93%", "motion": "bends HSeO₃ groups"}, {"frequency_cm-1": 1255, "symmetry": "A″ (∥ b)", "relative_intensity": 2, "raman_active": true, "kinetic_energy": "H 93%", "motion": "bends HSeO₃ groups"}, {"frequency_cm-1": 3129, "symmetry": "A′ (⊥ b)", "relative_intensity": 100, "raman_active": true, "kinetic_energy": "H 94%", "motion": "stretches O–H"}, {"frequency_cm-1": 3178, "symmetry": "A″ (∥ b)", "relative_intensity": 2, "raman_active": true, "kinetic_energy": "H 94%", "motion": "stretches O–H"}]}, "ground_state": {"method": "r²SCAN+rVV10", "program": "dft", "energy_above_hull_meV_per_atom": 7, "magnetic_order": "none"}, "notes_on_the_results": {"notes": ["The Born charges, as means over directions and each element's atoms, are 4.46 for Bi, 0.82 for H, 2.95 for Se and −1.86 for O. A line's dipole needn't follow from the mean Born charges, since their principal values run from 3.66 to 5.63 for Bi, from 0.20 to 1.91 for H, from 1.60 to 4.22 for Se and from −3.62 to −0.67 for O."]}, "run_times": {"this_property": ["r²SCAN+rVV10 finite-difference Γ-point phonons with their ground state (20 atoms, 32 k-points): 3.6 min on 16 vCPUs (AMD EPYC).", "r²SCAN DFPT permittivity and Born charges with their ground state (20 atoms, 32 k-points, further k-points of its own for the field's response): 27 s on 16 vCPUs (AMD EPYC).", "Together these used 65 vCPU-minutes."]}}